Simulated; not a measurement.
{"formula": "In2MoO4(TeO3)2", "space_group": "P2_1/c", "property": "point defect", "of": {"defect": "Te on Mo's site"}, "method": {"name": "HSE06 supercell at one k-point, with the atoms held where r²SCAN+rVV10 left them after a search in PBEsol, and corrected for its size", "program": "VASP 6.6.1, with our DFT code for the band gap and the permittivities, and pydefect 0.10.1 for the correction", "known_error": "This sort of defect wasn't checked systematically, but donors' levels deeper than 0.1 eV were 0.3 eV from measured ones on average, and anion vacancies' 0.5 eV."}, "notes": ["Charges from +4 to −4 were calculated, in a supercell of 120 atoms whose images lie 10.7 Å apart. There, at one mean-value k-point, away from Γ, VASP relaxed 29 defect structures with PBEsol, and then, with r²SCAN+rVV10, the best at each charge that the defect held. A relaxation stops, often at its first step in the second functional, once it is predicted to gain under 4 meV more in the first or 8 meV in the second, and that gain is counted. One that runs out of steps may have up to 50 meV left. The size correction (after Kumagai and Oba) uses a static permittivity of 11.9 to 19.5 by axis.", "The remaining notes are on the crystal's structure and ground state.", "In a wide-gap oxide of Ti, V, Nb, Ta, Mo or W, the gap in r²SCAN+rVV10 is typically 0 to 15% below the measured edge of absorption, by our tests."], "caution": "Some of these results are doubtful; see the notes after them.", "values": {"host_band_gap_eV": 3.92, "transition_levels": [{"charges": "+4/+2", "above_valence_band_eV": 1.18, "below_conduction_band_eV": 2.73}, {"charges": "+2/0", "above_valence_band_eV": 1.21, "below_conduction_band_eV": 2.71}, {"charges": "0/-2", "above_valence_band_eV": 2.65, "below_conduction_band_eV": 1.27}, {"charges": "-2/-3", "above_valence_band_eV": 2.95, "below_conduction_band_eV": 0.97}]}, "structure": {"cell": {"a": 11.97, "b": 5.342, "c": 16.881, "beta": 131.83}, "sites": [["In", "4e", 0.0312, 0.2079, 0.1863], ["In", "4e", 0.1811, 0.7408, 0.1252], ["Mo", "4e", 0.3304, 0.7303, 0.3924], ["Te", "4e", 0.1879, 0.1945, 0.4657], ["Te", "4e", 0.3923, 0.2346, 0.7649], ["O", "4e", 0.0163, 0.1044, 0.9153], ["O", "4e", 0.0824, 0.0486, 0.3256], ["O", "4e", 0.1023, 0.5926, 0.9791], ["O", "4e", 0.189, 0.5306, 0.3732], ["O", "4e", 0.2067, 0.0759, 0.7186], ["O", "4e", 0.2549, 0.5686, 0.779], ["O", "4e", 0.2757, 0.0848, 0.134], ["O", "4e", 0.393, 0.5825, 0.9989], ["O", "4e", 0.3973, 0.5571, 0.2021], ["O", "4e", 0.48, 0.5783, 0.418]], "relaxed_in": "r²SCAN+rVV10", "starting_structure": "a measured one from the Crystallography Open Database"}, "ground_state": {"method": "r²SCAN+rVV10", "program": "our DFT code", "energy_above_hull_meV_per_atom": 0, "magnetic_order": "none"}, "notes_on_the_results": {"notes": ["VASP then ran HSE06 on nine of the defect's structures and on the perfect cell, with the atoms held. Those are the states that were stable in r²SCAN or might become so, and the hybrid hasn't tested any other charge. The valence-band top is the perfect cell's highest level, moved by r²SCAN's step from its k-point to the true top, and the gap of 3.9 eV is HSE06's by our DFT code. These values leave out spin–orbit coupling, which hardly changes the ground state's gap.", "As the Fermi level rises through the gap, the defect's charge goes from +4 to +2, then 0, then −2, then −3. (+4/+2) lies 1.18 eV above the valence-band top and 2.73 eV below the conduction-band bottom. It takes more than one electron at once (negative U), and there the charge +3 lies 0.39 eV higher. (+2/0) lies 1.21 eV above the valence-band top and 2.71 eV below the conduction-band bottom. It takes more than one electron at once (negative U), and there the charge +1 lies 0.38 eV higher. (0/−2) lies 2.65 eV above the valence-band top and 1.27 eV below the conduction-band bottom. It takes more than one electron at once (negative U), and there the charge −1 lies 0.33 eV higher. (−2/−3) lies 2.95 eV above the valence-band top and 0.97 eV below the conduction-band bottom.", "Counting from the valence-band top, the study from r²SCAN+rVV10's energies, in the same gap, has (+4/0) at 1.25 eV; (0/−2) at 2.57 eV; (−2/−3) at 3.15 eV.", "At a charge of 0, it has 4 O at 1.82 to 1.87 Å, where Mo had 4 O at 1.73 to 1.84 Å, and lies 0.3 Å off the site. At a charge of −2, it has 3 O at 1.86 to 1.99 Å, where Mo had 4 O at 1.73 to 1.84 Å, and lies 0.3 Å off the site, and 3 O atoms have moved 0.6 to 0.8 Å off their sites. At a charge of +2, it has 6 O at 1.88 to 2.09 Å, where Mo had 4 O at 1.73 to 1.84 Å, and lies 0.6 Å off the site, and 4 O atoms have moved 0.8 to 0.9 Å off their sites. At a charge of −3, with one unpaired electron and 84% of the atoms' spin on one Mo, it has 4 O at 1.94 to 2.20 Å, where Mo had 4 O at 1.73 to 1.84 Å, and lies 0.6 Å off the site, and 3 O atoms have moved 0.6 to 0.7 Å off their sites. At a charge of +4, it has 6 O at 1.85 to 2.09 Å, where Mo had 4 O at 1.73 to 1.84 Å, and lies 0.8 Å off the site, and 2 O atoms have moved 1.1 to 1.3 Å off their sites.", "At a charge of +3, HSE06 leaves a force of 1.3 eV/Å, net of any in the perfect cell, on an atom of a localised state that misses being stable by 0.39 eV, so that state might gain up to some tenths of an eV by relaxing.", "An electron that might trap itself beside it wasn't sought. This Te has no valence electron left to give once the defect's charge is 0, so at +2 and +4 the further holes are on the host's atoms, some of which may have formed a new bond. Only the nearest neighbours are listed, so longer bonds may be left out.", "In the study in r²SCAN, the last electron at a charge of −3 is bound hardly more deeply, if at all, than one that traps itself in the perfect crystal, which gains 0.64 eV with its self-interaction avoided. So it may belong or pass to the host, and that charge may not be stable. In such a compound of Mo, HSE06's gap may be too wide as well as too narrow, and the levels' depths err with it."]}, "run_times": {"this_property": ["Our DFT code, r²SCAN single point, 2 runs (60 atoms): 42 s (60 k-points) and 2.1 min (12 k-points) on 16 vCPUs (Intel Xeon).", "Our DFT code, r²SCAN single point with band energies, 4 runs (60 atoms): from 67 s (12 k-points, bands at 37 k-points) to 91 s (12 k-points, bands at 20 k-points) on 16 vCPUs (Intel Xeon), summing to 5.1 min.", "Our DFT code, HSE06 single point with band energies (60 atoms, 8 k-points, bands at 1 k-point): 3.9 min on 32 vCPUs (Intel Xeon).", "Our DFT code, r²SCAN DFPT Γ-point phonons, permittivity and Born charges with their ground state (60 atoms, 12 k-points, 144-point k-mesh for the field's response in a reduced basis): 2.1 h on 32 vCPUs (Intel Xeon).", "pydefect, finite-size charge corrections, 52 runs: 2 to 10 s each on 4 vCPUs (Intel Xeon), summing to 2.7 min.", "Its runs, timed or not, include those on the perfect crystal, and the semilocal search for the defect's structures."]}}